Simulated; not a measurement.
{"formula": "C18H17N3O", "space_group": "P2_1", "property": "spin–orbit splittings at the band edges", "method": {"name": "r²SCAN with spin–orbit coupling", "program": "dft", "known_error": "In our tests on 11 semiconductors with no atom heavier than tellurium, r²SCAN's split-off energies were typically 5% under the measured ones (in Carrier and Wei, arXiv:cond-mat/0403409), while its gaps are usually too narrow, and its spin splittings have had only one test against measurement (Sakano et al., arXiv:1205.3005)."}, "notes": ["The bands, and so the gap, were made self-consistent with spin–orbit coupling, with no atom moved.", "Coordinates of k are in the reciprocal axes of the conventional cell.", "The remaining notes are on the crystal's structure and ground state.", "In a crystal of molecules, the gap in r²SCAN+rVV10 was typically 35 to 45% narrower than by G₀W₀ in our tests."], "values": {"r²SCAN_gap_without_the_coupling_eV": 2.91, "r²SCAN_gap_with_the_coupling_eV": 2.91, "valence_top_at": "near k = (0.17, 0, −0.42)", "conduction_bottom_at": "near k = (0.5, 0.25, −0.5)", "valence_spin_splitting_meV": 0, "conduction_spin_splitting_meV": 0}, "structure": {"cell": {"a": 7.765, "b": 6.849, "c": 13.663, "beta": 103.23}, "sites": [["C", "2a", 0.0242, 0.0077, 0.3232], ["C", "2a", 0.0767, 0.1821, 0.5813], ["C", "2a", 0.09, 0.6897, 0.3975], ["C", "2a", 0.1428, 0.5, 0.656], ["C", "2a", 0.1413, 0.8524, 0.3496], ["C", "2a", 0.1725, 0.6351, 0.1685], ["C", "2a", 0.1934, 0.3376, 0.6081], ["C", "2a", 0.1994, 0.7495, 0.9006], ["C", "2a", 0.2024, 0.5833, 0.0651], ["C", "2a", 0.229, 0.9088, 0.8437], ["C", "2a", 0.2362, 0.7582, 0.0053], ["C", "2a", 0.2992, 0.081, 0.8914], ["C", "2a", 0.3074, 0.9323, 0.053], ["C", "2a", 0.3215, 0.8501, 0.326], ["C", "2a", 0.3257, 0.7613, 0.2225], ["C", "2a", 0.3396, 0.0917, 0.9952], ["C", "2a", 0.3419, 0.9409, 0.1616], ["C", "2a", 0.4414, 0.1768, 0.3906], ["H", "2a", 0.0655, 0.1365, 0.2883], ["H", "2a", 0.0483, 0.7151, 0.1609], ["H", "2a", 0.0905, 0.4999, 0.0218], ["H", "2a", 0.1145, 0.0575, 0.5419], ["H", "2a", 0.1454, 0.6155, 0.8635], ["H", "2a", 0.1827, 0.5701, 0.4198], ["H", "2a", 0.1617, 0.5023, 0.2111], ["H", "2a", 0.1947, 0.9016, 0.7622], ["H", "2a", 0.2329, 0.6223, 0.6751], ["H", "2a", 0.3201, 0.3339, 0.5879], ["H", "2a", 0.318, 0.4868, 0.0756], ["H", "2a", 0.3197, 0.2069, 0.8472], ["H", "2a", 0.3975, 0.2226, 0.0334], ["H", "2a", 0.4119, 0.7745, 0.387], ["H", "2a", 0.4492, 0.6782, 0.2296], ["H", "2a", 0.4656, 0.9517, 0.5776], ["H", "2a", 0.4982, 0.3806, 0.2941], ["O", "2a", 0.4364, 0.1294, 0.4774], ["N", "2a", 0.3832, 0.0965, 0.2152], ["N", "2a", 0.3909, 0.0463, 0.3136], ["N", "2a", 0.4965, 0.3526, 0.3661]], "relaxed_in": "r²SCAN+rVV10", "starting_structure": "a measured one from the Crystallography Open Database"}, "ground_state": {"method": "r²SCAN+rVV10", "program": "dft", "energy_above_hull_meV_per_atom": 168, "magnetic_order": "none"}, "notes_on_the_results": {"notes": ["Without the coupling, neither edge is a threefold level that lies clear of the other bands, so no split-off energy is given.", "Spins at the valence edge: the band's two branches lie within 1 meV of each other. The edge lies 0.152 Å⁻¹ from the zone-boundary point k = (0, 0, 0.5), where time reversal makes them meet, and 1.4 meV higher than the band there. That is more than the splitting, so the edge has been moved by something else, and no linear coefficient describes it.", "Spins at the conduction edge: the band's two branches lie within 1 meV of each other. The edge is a valley away from the k-points at which time reversal makes them meet, so it has no linear coefficient."]}, "run_times": {"this_property": ["r²SCAN single point, 2 runs (78 atoms): 20 s (18 k-points) and 52 s (60 k-points) on 16 vCPUs (Intel Xeon).", "r²SCAN single point with band energies, 2 runs (78 atoms, 18 k-points): 20 s (bands at 40 k-points) and 65 s (bands at 61 k-points) on 16 vCPUs.", "r²SCAN+SOC single point with band energies (78 atoms, 18 k-points, with a search for the band edges over many further k-points): 6.4 min on 16 vCPUs (Intel Xeon).", "Together these used 2.4 vCPU-hours."]}}